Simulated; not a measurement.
{"formula": "MnGaBr2F", "space_group": "P4/mmm", "property": "refractive index and optical absorption", "method": {"name": "r²SCAN+U by independent particles, moved to HSE06's gap, without excitons, local fields, phonons or spin–orbit coupling", "program": "dft", "known_error": "We have no test on magnets, and in our tests on 54 other crystals with direct gaps over 1.2 eV, it missed the refractive index measured below the gap by 3% on average."}, "notes": ["In a magnet one shift for all transitions is crude, and those within an ion's own shell, which colour many such crystals, are missing.", "The onsets share the error of HSE06's gap. We have no test on such magnets, and in our tests on 44 magnetic insulators of 3d metals HSE06 missed the measured gap by 0.7 eV on average.", "The remaining notes are on the crystal's structure and ground state.", "In our tests on five chlorides and bromides, the gap in r²SCAN with a U was up to 1.5 eV too narrow. We have tested no fluoride, whose gap may be several eV too narrow.", "r²SCAN+U can choose the wrong magnetic order, or give one to a crystal that really has none."], "values": {"refractive_index_at_long_wavelengths": 2.13, "electronic_permittivity": 4.52, "refractive_index_at_589_nm": 2.24, "refractive_index_at_589_nm_by_polarisation": {"across c": 2.27, "along c": 2.18}, "birefringence_at_long_wavelengths": 0.089, "birefringence_at_589_nm": 0.091, "abbe_number": null, "onset_of_direct_absorption_at_1_per_μm_eV": 3.2, "onset_above_band_gap_eV": 0.62, "onset_of_direct_absorption_at_10_per_μm_eV": 4.04, "direct_absorption_at_589_nm_per_μm": 0, "efficiency_of_an_ideal_solar_cell_0.5_μm_thick_by_direct_absorption_percent": 2.4}, "structure": {"cell": {"a": 5.437, "c": 3.992}, "sites": [["Mn", "1a", 0, 0, 0], ["Ga", "1d", 0.5, 0.5, 0.5], ["Br", "2f", 0, 0.5, 0], ["F", "1b", 0, 0, 0.5]], "relaxed_in": "r²SCAN+U (U = 1.7 eV on Mn)", "starting_structure": "a calculated one from the Alexandria database"}, "ground_state": {"method": "r²SCAN+U", "program": "dft", "energy_above_hull_meV_per_atom": 128, "magnetic_order": "antiferromagnetic"}, "notes_on_the_results": {"notes": ["Every transition is moved up by 0.38 eV, which makes the least direct gap 2.58 eV, as in HSE06. That is also its band gap.", "The transition across r²SCAN+U's least direct gap is forbidden or nearly so: its Kane energy 2|p|²/m is under 0.01 eV. The first transition at that point whose mean Kane energy is 1 eV or more lies 0.46 eV higher.", "Direct absorption that is under 1 per μm, but can still matter in a thick piece, begins at the least direct gap of 2.58 eV.", "Some polarisation reaches 1 per μm at 3.06 eV, and at 3.58 eV all of them do, a spread of 0.51 eV. By axis, it is first reached at 3.58 eV across c and 3.06 eV along c.", "Up to 10 eV, the mean ε₂, smoothed by 0.1 eV, has peaks of 8.0 at 4.9 eV, 7.8 at 5.5 eV and 3.2 at 9.1 eV.", "The mean index rises by 0.0920 from 656 to 486 nm, for an Abbe number of 13.5, which doesn't count, since the crystal absorbs at or near those wavelengths.", "Sunlight (AM1.5G) offers 5.2 mA/cm² above the band gap of 2.58 eV, of which a film 500 nm thick on a mirror, with no reflection at its front, absorbs 1.2. With only the radiative loss of a perfect absorber with that gap, a film's efficiency would be 2.4%."]}, "run_times": {"this_property": ["HSE06 single point with band energies (10 atoms, 3×3×3 k-mesh, bands at 5 k-points, spin-polarised): 33 s on 16 vCPUs (Intel Xeon).", "PBEsol+U single point (10 atoms, 16 k-points, spin-polarised): 6 s on 4 vCPUs (AMD EPYC).", "HSE06 single point (10 atoms, 3×3×3 k-mesh, spin-polarised): 12 s on 16 vCPUs (Intel Xeon).", "r²SCAN+U single point with independent-particle optics (10 atoms, 192 k-points, 48-point k-mesh for the optics, 103 bands, k·p interpolation between the k-points, spin-polarised): 68 s on 4 vCPUs (AMD EPYC).", "r²SCAN+U single point with independent-particle optics (10 atoms, 192 k-points, 1 k-point for the optics, 28 empty bands, spin-polarised): 20 s on 4 vCPUs (AMD EPYC).", "Together these used 18 vCPU-minutes."]}}